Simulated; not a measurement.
{"material": "amorphous Nb₀.₈Ti₀.₂O₂.₄ on monolayer WS₂", "family": "amorphous insulators on monolayer channels", "design": {"channel": "WS2", "host": "Nb", "guest": "Ti", "share": 0.2, "nitrogen": 0}, "what": "one cell of amorphous Nb₀.₈Ti₀.₂O₂.₄", "formula": "Nb24Ti6O72", "method": "Quenched from the melt with the learned potential PET-MAD, which also gave the vibrations, and relaxed with its cell in r²SCAN (our DFT code). The gap with vibrations is from one snapshot, so its difference from the gap at rest is noisy. A gap is at Γ. It passes over one filled level for every 20 anions, and up to as many empty ones that are spread over fewer than ten atoms. Our DFT code is version 0.2.0, and VASP is version 6.6.1, in our patched build r10. PET-MAD gives forces in two ways, as the gradient of its energy and by a quicker direct prediction, which needn't agree with it. This cell was quenched with the gradient, and the glasses in the method's own check against measurements with the direct forces. The optical permittivity is from r²SCAN in VASP.", "check_against_measurements": {"summary": "This method failed its check, against 20 barriers for holes by photoemission on MoS₂ and WS₂ of one or more layers. A change of insulator was 1.31 eV off (root mean square), where 0.5 was allowed and predicting no change gives 1.28. The values were 1.0 eV off, and the worst, one each of TiO₂ and ZnO, 2.5 eV. Three changes of channel on silica were 0.95 eV off, against 0.57. Six conduction edges by internal photoemission were from 0.4 eV too low to 1.4 eV too high. These figures are from before hydrogen was tethered to the anions in the melt. The channel's gap, which the barrier for electrons subtracts, is unchecked, as are the density, the permittivity and the bonds.", "properties": {}}, "caveats": ["By our own rule, a cell is partly crystallised if its cations' strongest Bragg peak is over half a perfect crystal's. Glassy ones have 0.15 to 0.4 of it, and some lie between.", "The hybrid's gaps of these glasses can miss those of real films by about 2 eV either way. Silica's is 9.9 eV against a measured 8.9 (Afanas'ev and Stesmans, 2000)."], "quench_ps": 13.8, "partly_crystallised": false, "density_g_cm3": 3.673, "optical_permittivity_zz": 4.12, "gap_ev": {"r2scan": 3.568, "hse06": 4.63, "dielectric_dependent_pbe0": 5.328, "dielectric_dependent_pbe0_with_vibrations": 4.885}, "cations": {"Nb": {"anions_around": 5.375, "median_bond_angstrom": 1.93}, "Ti": {"anions_around": 5.0, "median_bond_angstrom": 1.885}}, "largest_force_left_ev_angstrom": 0.048, "structure_from_learned_potential": {"lattice_angstrom": [[11.865, 0.0, 0.0], [0.0, 11.865, 0.0], [0.0, 0.0, 11.865]], "sites_fractional": [["Nb", 0.6058, 0.0706, 0.2772], ["Nb", 0.7037, 0.2107, 0.5361], ["O", 0.569, 0.2247, 0.2458], ["O", 0.0285, 0.3599, 0.6606], ["Ti", 0.0444, 0.4025, 0.2722], ["O", 0.7392, 0.3418, 0.8109], ["O", 0.9851, 0.3203, 0.3958], ["Nb", 0.8825, 0.6704, 0.8553], ["O", 0.5763, 0.5588, 0.5573], ["O", 0.5287, 0.676, 0.7631], ["Nb", 0.9675, 0.3266, 0.0378], ["O", 0.5811, 0.0777, 0.089], ["O", 0.1881, 0.431, 0.2974], ["O", 0.2119, 0.743, 0.7115], ["Ti", 0.602, 0.3147, 0.8765], ["Nb", 0.8777, 0.7837, 0.577], ["O", 0.762, 0.6369, 0.177], ["O", 0.2501, 0.0211, 0.341], ["O", 0.1817, 0.8638, 0.1882], ["O", 0.0072, 0.1798, 0.9856], ["Nb", 0.6001, 0.7259, 0.6251], ["O", 0.9678, 0.5374, 0.3058], ["O", 0.8524, 0.7833, 0.7561], ["O", 0.6451, 0.865, 0.6829], ["O", 0.0071, 0.2543, 0.2009], ["O", 0.8629, 0.1536, 0.4719], ["O", 0.5285, 0.6198, 0.3426], ["O", 0.4663, 0.0038, 0.2818], ["Nb", 0.4117, 0.7126, 0.3905], ["O", 0.5144, 0.7768, 0.5051], ["Ti", 0.9574, 0.0369, 0.9672], ["Nb", 0.8794, 0.3916, 0.7478], ["O", 0.8412, 0.2936, 0.6172], ["Nb", 0.4272, 0.1928, 0.6879], ["Ti", 0.1899, 0.6531, 0.8292], ["O", 0.7507, 0.5665, 0.3945], ["O", 0.2304, 0.4306, 0.5521], ["O", 0.0035, 0.1215, 0.6836], ["O", 0.7475, 0.5896, 0.9117], ["Ti", 0.1891, 0.3733, 0.6988], ["Nb", 0.6837, 0.9775, 0.0464], ["O", 0.6468, 0.4398, 0.2458], ["O", 0.6831, 0.3473, 0.4597], ["O", 0.853, 0.9318, 0.5972], ["Nb", 0.8566, 0.6433, 0.3097], ["O", 0.7275, 0.1046, 0.676], ["O", 0.3189, 0.0891, 0.7593], ["O", 0.8706, 0.5433, 0.7324], ["O", 0.1629, 0.2502, 0.8091], ["O", 0.8648, 0.7611, 0.4201], ["Nb", 0.1829, 0.9121, 0.0166], ["O", 0.373, 0.1154, 0.5483], ["Nb", 0.1697, 0.8277, 0.5725], ["Nb", 0.7619, 0.9736, 0.7444], ["O", 0.5622, 0.232, 0.6047], ["O", 0.0276, 0.7434, 0.5975], ["Nb", 0.6786, 0.3138, 0.1736], ["O", 0.2973, 0.7919, 0.4959], ["O", 0.7052, 0.9648, 0.2201], ["Nb", 0.2985, 0.4291, 0.4151], ["O", 0.3144, 0.9803, 0.0795], ["O", 0.3323, 0.6089, 0.8962], ["O", 0.2066, 0.7814, 0.9461], ["O", 0.7871, 0.2021, 0.2564], ["O", 0.9538, 0.7649, 0.2268], ["O", 0.9574, 0.3841, 0.886], ["O", 0.0703, 0.1321, 0.4404], ["Nb", 0.9949, 0.2193, 0.565], ["O", 0.5236, 0.1976, 0.8212], ["Nb", 0.6038, 0.4902, 0.4225], ["O", 0.1745, 0.9754, 0.6173], ["O", 0.6334, 0.8214, 0.0512], ["O", 0.8261, 0.0498, 0.0436], ["O", 0.6775, 0.9783, 0.8818], ["O", 0.0373, 0.6506, 0.8715], ["O", 0.8237, 0.3468, 0.0886], ["O", 0.0896, 0.8537, 0.4158], ["O", 0.4563, 0.4136, 0.4102], ["O", 0.8945, 0.9969, 0.8333], ["O", 0.1328, 0.0104, 0.8875], ["Nb", 0.241, 0.1319, 0.4607], ["Nb", 0.9301, 0.1716, 0.3196], ["Nb", 0.1621, 0.1062, 0.7556], ["O", 0.311, 0.5909, 0.397], ["O", 0.6498, 0.1014, 0.43], ["O", 0.1739, 0.2104, 0.6001], ["O", 0.0499, 0.4359, 0.1099], ["O", 0.7476, 0.6867, 0.5925], ["O", 0.3806, 0.8012, 0.2678], ["O", 0.8438, 0.757, 0.9864], ["Nb", 0.0434, 0.8809, 0.2703], ["Nb", 0.4822, 0.5846, 0.8819], ["O", 0.1843, 0.5035, 0.7715], ["O", 0.2811, 0.2596, 0.3889], ["Nb", 0.7062, 0.6826, 0.0397], ["O", 0.5533, 0.615, 0.0175], ["Ti", 0.3291, 0.9454, 0.2328], ["O", 0.6105, 0.3163, 0.0277], ["O", 0.3497, 0.322, 0.7009], ["O", 0.9642, 0.021, 0.2744], ["O", 0.5119, 0.4366, 0.8452], ["O", 0.0291, 0.9344, 0.0638]]}, "structure_after_r2scan": {"lattice_angstrom": [[11.92, 0.062, -0.068], [0.062, 11.853, -0.154], [-0.068, -0.154, 11.743]], "sites_fractional": [["Nb", 0.6133, 0.0732, 0.2852], ["Nb", 0.7042, 0.2111, 0.5452], ["O", 0.5574, 0.2257, 0.2632], ["O", 0.0269, 0.3603, 0.6609], ["Ti", 0.03, 0.4039, 0.2831], ["O", 0.7385, 0.3472, 0.8134], ["O", 0.9726, 0.3184, 0.4024], ["Nb", 0.8836, 0.6793, 0.8572], ["O", 0.5792, 0.5587, 0.5549], ["O", 0.5314, 0.6837, 0.76], ["Nb", 0.9512, 0.3175, 0.0445], ["O", 0.6165, 0.1069, 0.097], ["O", 0.1768, 0.4253, 0.2966], ["O", 0.2067, 0.7402, 0.7035], ["Ti", 0.6, 0.3209, 0.8757], ["Nb", 0.8763, 0.7884, 0.575], ["O", 0.7638, 0.6381, 0.174], ["O", 0.2556, 0.0174, 0.3397], ["O", 0.1921, 0.8605, 0.1828], ["O", 0.0138, 0.1773, 0.9897], ["Nb", 0.6051, 0.726, 0.6222], ["O", 0.9666, 0.5433, 0.3314], ["O", 0.8539, 0.7904, 0.7562], ["O", 0.6514, 0.868, 0.6784], ["O", 0.9956, 0.2521, 0.2045], ["O", 0.8633, 0.1481, 0.4742], ["O", 0.5247, 0.6108, 0.3365], ["O", 0.4752, 0.0044, 0.2778], ["Nb", 0.4132, 0.7084, 0.3866], ["O", 0.5183, 0.7739, 0.5005], ["Ti", 0.9707, 0.0331, 0.9666], ["Nb", 0.8789, 0.3933, 0.7533], ["O", 0.8414, 0.2918, 0.6209], ["Nb", 0.4265, 0.1934, 0.6892], ["Ti", 0.189, 0.655, 0.8235], ["O", 0.7447, 0.5684, 0.3909], ["O", 0.2298, 0.4291, 0.5496], ["O", 0.0048, 0.1233, 0.6855], ["O", 0.745, 0.6004, 0.9068], ["Ti", 0.187, 0.3715, 0.6973], ["Nb", 0.6976, 0.9826, 0.0529], ["O", 0.6521, 0.4273, 0.2459], ["O", 0.6827, 0.345, 0.4647], ["O", 0.8588, 0.938, 0.5992], ["Nb", 0.8513, 0.6452, 0.3132], ["O", 0.7286, 0.1087, 0.6836], ["O", 0.3196, 0.0933, 0.7618], ["O", 0.8748, 0.5453, 0.7399], ["O", 0.1619, 0.2523, 0.8106], ["O", 0.8518, 0.7722, 0.4149], ["Nb", 0.1948, 0.9116, 0.015], ["O", 0.3723, 0.1166, 0.5479], ["Nb", 0.169, 0.8283, 0.5646], ["Nb", 0.765, 0.9754, 0.7463], ["O", 0.5622, 0.2341, 0.6084], ["O", 0.0247, 0.7452, 0.5854], ["Nb", 0.659, 0.2976, 0.1679], ["O", 0.2994, 0.7917, 0.494], ["O", 0.7044, 0.9578, 0.2229], ["Nb", 0.2943, 0.4292, 0.4109], ["O", 0.3256, 0.9793, 0.0787], ["O", 0.3345, 0.6071, 0.8856], ["O", 0.2194, 0.7824, 0.9392], ["O", 0.7755, 0.1885, 0.261], ["O", 0.9616, 0.7581, 0.2254], ["O", 0.9544, 0.3769, 0.8919], ["O", 0.0709, 0.1339, 0.4353], ["Nb", 0.9952, 0.2188, 0.5654], ["O", 0.5242, 0.2, 0.824], ["Nb", 0.602, 0.4834, 0.4193], ["O", 0.1746, 0.9749, 0.6182], ["O", 0.6329, 0.8302, 0.0472], ["O", 0.843, 0.035, 0.0514], ["O", 0.687, 0.9813, 0.8865], ["O", 0.0385, 0.6602, 0.8729], ["O", 0.8031, 0.3056, 0.0731], ["O", 0.0941, 0.855, 0.4083], ["O", 0.4529, 0.4128, 0.408], ["O", 0.9008, 0.0001, 0.8333], ["O", 0.1371, 0.0104, 0.8888], ["Nb", 0.2408, 0.1323, 0.4572], ["Nb", 0.9222, 0.1649, 0.3201], ["Nb", 0.1628, 0.107, 0.7561], ["O", 0.3092, 0.5891, 0.3913], ["O", 0.6532, 0.0945, 0.4407], ["O", 0.1725, 0.211, 0.5999], ["O", 0.0048, 0.4424, 0.1255], ["O", 0.7526, 0.6842, 0.5919], ["O", 0.3897, 0.7976, 0.263], ["O", 0.8425, 0.7647, 0.9903], ["Nb", 0.048, 0.8773, 0.2596], ["Nb", 0.484, 0.5894, 0.8745], ["O", 0.1795, 0.5043, 0.769], ["O", 0.2806, 0.2571, 0.3861], ["Nb", 0.7033, 0.6895, 0.0389], ["O", 0.552, 0.6221, 0.0138], ["Ti", 0.3388, 0.9422, 0.2321], ["O", 0.5852, 0.3322, 0.0282], ["O", 0.3472, 0.3216, 0.7039], ["O", 0.9625, 0.0158, 0.2721], ["O", 0.516, 0.4419, 0.8297], ["O", 0.0406, 0.9293, 0.064]]}, "run_times": ["r²SCAN and HSE06 on the channel in our DFT code, 2 runs (3 to 12 atoms): 22 to 28 s each on 16 vCPUs (AMD EPYC, Intel Xeon).", "melt and quench of the film with PET-MAD, 16 runs (114 atoms): 836 to 2,286 s each on 4 vCPUs (AMD EPYC, Intel Xeon).", "relaxation of the sheet on the film with PET-MAD and D3, 16 runs (150 atoms): 235 to 990 s each on 4 vCPUs (AMD EPYC, Intel Xeon).", "r²SCAN+rVV10 relaxation of the stack in our DFT code, 16 runs (150 atoms): 60 to 110 s each on 16 vCPUs (AMD EPYC).", "melt, quench and vibrations of the glass with PET-MAD, on its energy's gradient, 6 runs (102 atoms): 1,622 to 1,742 s each on 4 vCPUs (Intel Xeon).", "r²SCAN relaxation of the glass in our DFT code, 6 runs (102 atoms): 214 to 2,895 s each on 16 vCPUs (AMD EPYC, Intel Xeon).", "levels of the glass in our DFT code, once with HSE06 and twice with dielectric-dependent PBE0, 6 runs (102 atoms): 273 to 605 s each on 16 vCPUs (AMD EPYC, Intel Xeon)."]}